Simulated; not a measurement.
{"property": "core-level binding energies and their shifts (XPS)", "surface": "bare Ir(111)", "species": "N2H4 (hydrazine), adsorbed whole. 2 of its N are each bonded to 1 Ir of the surface.", "structure_from": "r²SCAN+rVV10 in our DFT code relaxed it, after a search with a learned potential. It's the lowest structure found in which the adsorbate stays whole, and its reactions, which may lead lower, weren't searched for. In that functional it lies at -1.86 eV from the clean slab and the free adsorbate.", "series": ["Core levels after adsorption of N2H4 on the close-packed faces of bare metals, changing the metal"], "slab": "The slab was cut from the bulk crystal, with 4 atomic layers. The lowest 2 are held at the bulk's places. Here its cell has 64 Ir, 2 N and 4 H in all, on 1.02 nm², which makes 0.98 of the added species per nm².", "definition": "A binding energy is the energy that takes one electron out of that atom's core shell, with the other electrons relaxed and the nuclei held, as in the main line of an X-ray photoelectron spectrum (XPS). It counts from the Fermi level. For a shift from a gas, the clean face's work function is added. A shift is this line less the other, so that a positive one is a higher binding energy. Its initial-state part is the change in the depth of the shell's Kohn–Sham level without a hole, and its final-state part is the rest, which is negative where the hole is better screened. Satellites, multiplets and vibrations are left out.", "method": "Plane-wave PAW DFT in VASP 6.6.1, in r²SCAN, RPBE and PBEsol, all on that one structure, with a cutoff of 450 eV, real-space projectors, Gaussian smearing of 0.15 eV, a shifted 3×3 mesh, and the Coulomb kernel cut off across the vacuum. The PAW files are Ir, N_GW and H. Each energy is the difference of two self-consistent total energies, with and without the hole (ΔSCF). The hole is spherical and has no spin, and the rest of the core is frozen. The runs have no spin. The electron goes to the Fermi level. Our own classical correction, for a charge and its mirror image with the calculated dipole, takes out the repulsion of the hole's periodic images. Charges are Bader's, from critic2, and count the hole's own. They're only a rough guide to a shift, since a hole makes its atom's basin swell, and the border between two atoms of one element moves easily. So a species' gain of Bader electrons overstates what the hole draws from the slab, most of all where its atom is bonded to the surface. A bond here is a distance within about 0.4 Å of the sum of two covalent radii.", "scale": "The calculation gives only differences, so each functional is made to match one measured line of each element, which no shift depends on: N 1s at 405.52 eV in NH3 gas (as given by Jana and Herbert, 2023); Ir 4f7/2 at 60.8 eV from the Fermi level in iridium (as given by the X-Ray Data Booklet).", "known_errors": "Our lab check was on faces of metals, clean and with atoms or small molecules. r²SCAN missed 19 measured shifts of the substrate's own top atoms by 0.07 eV on average, or 20% of their mean size (RPBE by 0.06 eV and PBEsol by 0.06 eV), and by 0.1 at most, and had the right sign in 15 of the 15 of 0.2 eV or more. It missed 34 binding energies by 0.20 eV on average, or 0.05% (RPBE by 0.26 eV and PBEsol by 0.27 eV), and by 0.7 at most. In a change of those from one species or surface to another it missed by 0.29 eV, or 23% of the changes' mean size. That met our own marks. On the molecules by which we chose the PAW files, r²SCAN's shifts differed on average from those of all-electron PySCF, whose whole core relaxes, by 0.04 eV for N (1%; 8 molecules; 0.02 eV in the final-state part alone). No all-electron calculation has tested the frozen core of Ir. In tests on Al, Cu or Ru, a line moved by 0.02 eV on average and 0.07 at most with the holes twice as far apart, at the same coverage (6 holes, in PBEsol); by 0.01 eV on average and 0.02 at most with a finer k-mesh (6 holes, in PBEsol); by 0.04 eV on average and 0.14 at most with a cutoff of 600 eV and exact projectors (6 holes, in r²SCAN). At the top of a tall species the holes' distance moved one by 0.11 eV. No thicker slab of a metal was tested. No shift of a surface species from a free molecule was checked against measurements, and such a one also has the error of the face's vacuum level. The lines are for this coverage, and include the field of the species in the other cells. In three PBEsol tests outside metals, a quarter of the coverage moved a line by 0.14 to 0.37 eV, or 14 to 27% of the species' change to the vacuum level. A line also depends on its structure: bonds 0.02 Å shorter moved one molecule's Hf 4f by 0.22 eV.", "substrate": {"about": "Its own lines are of a hole in a supercell of 64 atoms of the bulk crystal, at the slab's calculated lattice. The scales' crystals have lattices of their own, so even a pure metal's line can differ a little from the one that sets its scale.", "binding_energy_eV": {"Ir 4f7/2": {"r²SCAN": 60.81, "RPBE": 60.81, "PBEsol": 60.81}}, "clean_face's_work_function_eV": {"r²SCAN": 5.56, "RPBE": 5.35, "PBEsol": 5.64}, "work_function_with_the_species_in_r²SCAN_eV": 3.9}, "lines": [{"line": "N 1s", "atom": "N1", "which_is": "N in N2H4, bonded to 2 H and N, and to Ir of the surface", "atoms_like_it_with_itself": 2, "bond_lengths_ang": {"H": [1.02, 1.02], "N": [1.48], "surface Ir": [2.14]}, "height_over_the_clean_face's_outermost_heavy_atom_ang": 2.1, "binding_energy_eV": {"r²SCAN": 401.3, "RPBE": 401.24, "PBEsol": 401.27}, "shifts": [{"from": "free N2H4's N bonded to 2 H and N", "eV": {"r²SCAN": 0.9, "RPBE": 0.66, "PBEsol": 0.91}, "initial-state_part_in_r²SCAN_eV": 4.74, "final-state_part_in_r²SCAN_eV": -3.84}], "in_r²SCAN": {"bader_charge_without_and_with_the_hole_e": [-0.79, -1.0], "species'_gain_of_bader_electrons_with_the_hole": 0.7, "correction_for_the_hole's_images_already_included_eV": -0.01}}, {"line": "Ir 4f7/2", "atom": "Ir2", "which_is": "surface Ir bonded to 9 Ir, and to N of the species", "atoms_like_it_with_itself": 2, "bond_lengths_ang": {"Ir": "2.69 to 2.76", "species N": [2.14]}, "height_over_the_clean_face's_outermost_heavy_atom_ang": 0.1, "binding_energy_eV": {"r²SCAN": 60.72, "RPBE": 60.71, "PBEsol": 60.72}, "shifts": [{"from": "the substrate's own line", "eV": {"r²SCAN": -0.09, "RPBE": -0.1, "PBEsol": -0.09}, "initial-state_part_in_r²SCAN_eV": -0.19, "final-state_part_in_r²SCAN_eV": 0.1}], "in_r²SCAN": {"bader_charge_without_and_with_the_hole_e": [0.09, -0.07], "correction_for_the_hole's_images_already_included_eV": 0.0}}], "agreement_of_the_functionals": {"shifts_whose_sign_they_agree_on": 1, "shifts_whose_sign_they_disagree_on": 0, "other_shifts_within_0.1_eV_of_zero_in_one_or_more": 1, "their_mean_span": "0.13 eV, or 26% of the shifts' mean size"}, "clean_face's_top_atoms'_binding_energies_in_r²SCAN_eV": ["Ir bonded to 9 Ir, 0.0 Å deep: 60.34", "Ir bonded to 12 Ir, 2.2 Å deep: 60.96"], "structure": {"about": "In Å, with z along the outward normal. The atoms with lines are numbered, and the rest of the species and the slab's nearest atoms follow.", "cell_ang": [[10.844, 0.0, 0.0], [-5.422, 9.391, 0.0], [0.0, 0.0, 20.0]], "atoms": ["N1 0.00 0.00 0.00", "Ir2 0.33 0.52 -2.05", "N -0.72 -1.29 0.00", "H -0.15 -1.99 0.46", "H -1.61 -1.17 0.49", "H 0.88 -0.11 0.49", "H -0.58 0.70 0.46", "Ir -1.03 -1.82 -2.05", "Ir 1.67 1.29 -4.25", "Ir -1.02 1.29 -4.27", "Ir 0.34 -1.05 -4.28", "Ir -1.03 2.89 -2.11", "Ir 3.05 0.52 -2.11", "Ir 1.69 2.88 -2.11", "Ir -2.43 0.55 -2.12", "Ir 1.73 -1.86 -2.13", "Ir 0.33 -4.19 -2.11", "Ir -3.76 -1.83 -2.11"]}, "run_times": ["the ground state of a slab in VASP, in PBEsol and then RPBE and then r²SCAN (70 atoms): 1,221 s on 16 vCPUs (AMD EPYC).", "a core hole of a slab in VASP, in PBEsol and then RPBE and then r²SCAN, 2 runs (70 atoms): 2,025 to 2,678 s each on 16 vCPUs (AMD EPYC)."]}